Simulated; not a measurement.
{"formula": "Cu3Ag", "space_group": "P4/mmm", "property": "plasma frequency and Fermi velocity", "method": {"name": "r²SCAN", "program": "The DFT code and BoltzTraP2 26.3.1", "known_error": "In our tests on 28 metals, its plasma frequencies missed the measured ones by 13% in the median and were mostly too high, most of all in the magnets Fe and FeSn, at 1.7 and 2.6 times the measured."}, "notes": ["BoltzTraP2 interpolated the bands from 845 irreducible k-points. The sums over the Fermi surface are at 300 K, without spin–orbit coupling. The plasma frequency is Drude's, unscreened. All electrons are taken to have one mean free path λ, which isn't calculated. Correlations that make electrons heavier are left out."], "caution": "The crystal's structure or ground state is in some doubt; see the notes after the results.", "values": {"plasma_frequency_eV": 8.61, "rms_fermi_velocity_1e5_m_per_s": 11.5, "resistivity_times_mean_free_path_1e-16_ohm_m2": 7.8, "lowest_plasma_frequency_eV": 8.44, "highest_plasma_frequency_eV": 8.69, "resistivity_times_mean_free_path_along_best_axis_1e-16_ohm_m2": 7.53, "resistivity_times_mean_free_path_along_worst_axis_1e-16_ohm_m2": 8.38}, "structure": {"cell": {"a": 2.718, "c": 7.01}, "sites": [["Cu", "1a", 0, 0, 0], ["Cu", "2h", 0.5, 0.5, 0.2245], ["Ag", "1b", 0, 0, 0.5]], "relaxed_in": "r²SCAN", "starting_structure": "a calculated one from the Open Quantum Materials Database"}, "ground_state": {"method": "r²SCAN", "program": "dft", "energy_above_hull_meV_per_atom": 80, "magnetic_order": "none"}, "notes_on_the_results": {"notes": ["The plasma frequency is 8.69 eV in the ab plane and 8.44 along c, with a root mean square of 8.61.", "The resistivity times λ is 7.53 × 10⁻¹⁶ Ω m² in the ab plane and 8.38 along c, with a harmonic mean of 7.80.", "The remaining notes are on the crystal's structure and ground state.", "Another structure of this formula, one from OQMD in space group P4/nmm, lies 22 meV per atom below the crystal."]}, "run_times": {"this_property": ["r²SCAN single point with band energies, 5 runs (4 atoms, 784 k-points): from 8 s (bands at 140 k-points) to 16 s (bands at 845 k-points) on 4 vCPUs (AMD EPYC), summing to 55 s.", "BoltzTraP2, band interpolation and Boltzmann transport, 3 runs (4 atoms, 4 bands): from 9 s (355 irreducible k-points) to 11 s (845 irreducible k-points) on 4 vCPUs (Intel Xeon), summing to 30 s.", "Together these used 5.7 vCPU-minutes."]}}